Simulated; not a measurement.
{"formula": "SrSO4", "space_group": "Pnma", "property": "point defect", "of": {"defect": "Cl on O's site", "site": ["O", "4c", 0.1952, 0.25, 0.542]}, "method": {"name": "HSE06 supercell at one k-point, with the atoms held where r²SCAN left them after a search in PBEsol, and corrected for its size", "program": "VASP 6.6.1, with our DFT code for the band gap and the permittivities, and pydefect 0.10.1 for the correction", "known_error": "Twenty donors' levels were 0.13 eV from measured ones on average, but the eight deeper than 0.1 eV were 0.3 off and the worst 1.2; it binds localised holes less deeply than our study in r²SCAN, by up to 2 eV in the widest gaps."}, "notes": ["Only the nearest neighbours are listed, so longer bonds may be left out.", "The remaining notes are on the crystal's structure and ground state.", "The gap in r²SCAN is typically 20 to 30% too narrow, by our tests."], "caution": "Some of these results are doubtful; see the notes after them.", "structure": {"cell": {"a": 8.361, "b": 5.353, "c": 6.883}, "sites": [["Sr", "4c", 0.1838, 0.25, 0.1572], ["S", "4c", 0.0629, 0.25, 0.6842], ["O", "4c", 0.1952, 0.25, 0.542], ["O", "4c", 0.4057, 0.25, 0.9095], ["O", "8d", 0.0781, 0.0249, 0.8104]], "relaxed_in": "r²SCAN", "starting_structure": "a measured one from the Crystallography Open Database"}, "values": {"host_band_gap_eV": 8.09, "stable_charges": [1, -1], "transition_levels": [{"charges": "+1/-1", "above_valence_band_eV": 3.73, "below_conduction_band_eV": 4.37}]}, "ground_state": {"method": "r²SCAN", "program": "our DFT code", "energy_above_hull_meV_per_atom": 0, "magnetic_order": "none"}, "notes_on_the_results": {"notes": ["Charges from +1 to −1 were calculated, in a supercell of 96 atoms whose images lie 10.8 Å apart. There, at one mean-value k-point, away from Γ, VASP relaxed 13 defect structures with PBEsol, and then, with r²SCAN, the best at each charge that the defect held. A relaxation stops, often at its first step in the second functional, once it is predicted to gain under 4 meV more in the first or 8 meV in the second, and that gain is counted. One that runs out of steps may have up to 50 meV left. The size correction (after Kumagai and Oba) uses a static permittivity of 8 to 38 by axis. Of three sites it is on the one that is lowest at a charge of +1, by 0.18 and 0.35 eV in PBEsol. Its other charges were started only there, and on another site its levels may differ.", "VASP then ran HSE06 on three of the defect's structures and on the perfect cell, with the atoms held. Those are the states that were stable in r²SCAN or might become so, and the hybrid hasn't tested any other charge. The valence-band top is the perfect cell's highest level, moved by r²SCAN's step from its k-point to the true top, and the gap of 8.1 eV is HSE06's by our DFT code.", "As the Fermi level rises through the gap, the defect's charge goes from +1 to −1. (+1/−1) lies 3.73 eV above the valence-band top and 4.37 eV below the conduction-band bottom. It takes more than one electron at once (negative U), and there the charge 0 lies 0.39 eV higher.", "Counting from the valence-band top, the study from r²SCAN's energies, in the same gap, has (+1/0) unsettled at 3.42 eV; (0/−1) at 3.91 eV. That study's energy at a charge of 0 isn't plain r²SCAN's, whose self-interaction tends to spread a carrier. The trapped hole's energy is taken from its orbital, as calculated in the same structure without that carrier.", "At a charge of +1, it has 1 S at 2.04 Å and 1 Sr at 2.96 Å, where O had 1 S at 1.48 Å and 1 Sr at 2.65 Å, and lies 0.4 Å off the site. At a charge of −1, it has 7 O at 2.66 to 3.03 Å, 2 S at 2.70 to 3.03 Å and 4 Sr at 2.85 to 3.11 Å, where O had 1 S at 1.48 Å, 3 O at 2.41 to 3.08 Å and 3 Sr at 2.65 to 2.97 Å, and lies 1.1 Å off the site, and one O atom has moved 0.9 Å away from the defect's site.", "At a charge of −1, HSE06 leaves a force of 0.9 eV/Å, net of any in the perfect cell, on an atom, so that state might gain up to some tenths of an eV by relaxing. With self-interaction taken out, the study in r²SCAN traps a hole 3.91 eV from the valence-band top, at a charge of 0. Methods can differ by half an eV or more on such a carrier, even on one structure.", "HSE06 often makes so wide a gap too narrow, by a few tenths of an eV or, in the widest, by over 2 eV, so levels may lie further from one edge or both than is given, and one just inside the true gap may be missed.", "Another form of this crystal is 2 meV per atom lower, so this one may be unstable to a distortion that this supercell can't hold."]}, "run_times": {"this_property": ["Our DFT code, r²SCAN single point (24 atoms, 36 k-points): 10 s on 4 vCPUs (AMD EPYC).", "Our DFT code, HSE06 single point with band energies (24 atoms, 24 k-points, bands at 3 k-points): 70 s on 16 vCPUs (AMD EPYC).", "Our DFT code, r²SCAN single point with band energies (24 atoms, 90 k-points, bands at 4 k-points): 19 s on 4 vCPUs (AMD EPYC).", "Our DFT code, r²SCAN DFPT Γ-point phonons, permittivity and Born charges with their ground state (24 atoms, 36 k-points, further k-points of its own for the field's response): 47 s on 16 vCPUs (AMD EPYC).", "pydefect, finite-size charge corrections, 18 runs: 2 to 4 s each on 4 vCPUs (AMD EPYC), summing to 49 s.", "Its runs, timed or not, include those on the perfect crystal, and the semilocal search for the defect's structures."]}}